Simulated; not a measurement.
{"formula": "SbOSe", "space_group": "C2", "property": "lattice thermal conductivity", "of": {"temperature_K": 300}, "method": {"name": "the phonons' Boltzmann equation with three-phonon, four-phonon and isotope scattering, and wave-like tunnelling between branches, on forces from r²SCAN+rVV10", "program": "The DFT code, phono3py 4.13 and FourPhonon 1.3, with our own scripts for the force constants", "known_error": "In our test of r²SCAN+rVV10 near 300 K on 14 crystals of layers or chains, and none of molecules, it was typically a factor of 1.4 from the measured value, and mostly too high."}, "notes": ["The crystal is taken as perfectly ordered, and any mixing of its elements on one kind of site, as in a solid solution, would usually lower the conductivity, and greatly if their masses differ widely.", "The conductivity is a mean over directions, for the perfect lattice as it is at 0 K, whether or not that survives to this temperature.", "The force constants were fitted to the forces in 244 randomly displaced supercells, with Born charges found by perturbation theory with r²SCAN.", "Across weak bonds the value is the least sure: in three layered crystals, other random supercells moved it by 11 to 24%, and the ratio of the best direction to the worst by up to 37%.", "The strongest bonds set the cubic forces' share, which says little of a loosely held atom.", "The carriers' medians are weighted by the heat that each mode carries, and that of the free path needn't be the product of the other two. These medians follow whichever modes still carry the heat, so more scattering can raise them.", "The carriers' speed along a direction is only its part that way, and the figures that name no direction are of the mean.", "Branches are counted from the lowest at each wavevector.", "The phonons' mesh has 1,950 wavevectors, and a listed mode's share of the heat is that of all its equivalent wavevectors together. The modes nearest Γ also stand for the longer waves that the mesh misses, so their shares, and those of the lowest frequencies, depend on the mesh.", "Tunnelling between branches is in the conductivity, and is left out of the shares of the heat and of the medians.", "Wavevectors q are in the reciprocal axes of the conventional cell.", "The values leave out spin–orbit coupling."], "caution": "Some of these results are doubtful; see the notes after them.", "values": {"conductivity_W_per_m_K": 2.0, "conductivity_by_axis_W_per_m_K": {"a": 1.9, "b": 3.0, "c": 1.2}, "principal_conductivities_W_per_m_K": [1.1, 1.9, 3.0], "isotopically_pure_conductivity_W_per_m_K": 2.0, "conductivity_in_100_nm_grains_W_per_m_K": 1.6, "conductivity_by_axis_within_one_100_nm_grain_W_per_m_K": {"a": 1.4, "b": 2.6, "c": 0.98}, "frequency_below_which_heat_is_carried_in_100_nm_grains_cm-1": {"50%": 46, "90%": 225}, "percent_of_heat_by_the_lowest_three_branches_in_100_nm_grains": 71, "lattice_thermal_diffusivity_mm2_per_s": 1.2, "isochoric_heat_capacity_MJ_per_m3_K": 1.73, "heat_carriers": {"median_free_path_nm": 11, "median_speed_km_per_s": 1.7, "median_lifetime_ps": 6.8, "percent_of_heat_capacity_that_carries_half_the_heat": 2.7}, "heat_carriers_along_the_best_direction": {"median_speed_km_per_s": 1.4, "median_lifetime_ps": 6.1, "percent_of_heat_capacity_that_carries_half_the_heat": 2.5}, "heat_carriers_along_the_worst_direction": {"median_speed_km_per_s": 0.99, "median_lifetime_ps": 6.4, "percent_of_heat_capacity_that_carries_half_the_heat": 1.5}, "frequency_below_which_heat_is_carried_cm-1": {"50%": 40, "90%": 163}, "percent_of_heat_by_frequency_cm-1": {"0 to 50": 63, "50 to 100": 25, "100 to 150": 2, "150 to 200": 2, "200 to 250": 2, "250 to 300": 2, "over 300": 4}, "percent_of_heat_by_branch": {"1": 22, "2": 26, "3": 28, "4": 7, "5": 2, "6": 1, "7 to 18": 13}, "modes_that_carry_the_most_heat": [{"branch": 3, "at": "q = (1/5, 0, 0)", "equivalent_wavevectors": 2, "frequency_cm-1": 18, "speed_km_per_s": 3.9, "lifetime_ps": 92, "percent_of_heat": 3.6}, {"branch": 3, "at": "q = (0, 1/15, 0)", "equivalent_wavevectors": 2, "frequency_cm-1": 20, "speed_km_per_s": 3.4, "lifetime_ps": 58, "percent_of_heat": 2.5}, {"branch": 3, "at": "q = (1/5, 0, −1/13)", "equivalent_wavevectors": 2, "frequency_cm-1": 21, "speed_km_per_s": 3.5, "lifetime_ps": 45, "percent_of_heat": 1.9}, {"branch": 3, "at": "q = (1/5, 1/15, 0)", "equivalent_wavevectors": 4, "frequency_cm-1": 22, "speed_km_per_s": 2.9, "lifetime_ps": 31, "percent_of_heat": 1.6}, {"branch": 2, "at": "q = (1/5, 1/15, 0)", "equivalent_wavevectors": 4, "frequency_cm-1": 15, "speed_km_per_s": 2.2, "lifetime_ps": 43, "percent_of_heat": 1.2}, {"branch": 2, "at": "q = (1/5, 1/15, −1/13)", "equivalent_wavevectors": 4, "frequency_cm-1": 20, "speed_km_per_s": 2.8, "lifetime_ps": 27, "percent_of_heat": 1.2}, {"branch": 3, "at": "q = (0, 1/15, 1/13)", "equivalent_wavevectors": 4, "frequency_cm-1": 26, "speed_km_per_s": 3.1, "lifetime_ps": 18, "percent_of_heat": 1.1}, {"branch": 3, "at": "q = (1/5, 1/15, −1/13)", "equivalent_wavevectors": 4, "frequency_cm-1": 27, "speed_km_per_s": 2.8, "lifetime_ps": 18, "percent_of_heat": 0.8}], "heat_capacity_weighted_anharmonic_linewidth_percent_of_frequency": 2.5, "cubic_forces_at_classical_thermal_displacements_percent_of_harmonic": 18, "four_phonon_percent_of_heat_carrying_phonons_scattering": 10, "tunnelling_percent_of_conductivity": 4}, "structure": {"cell": {"a": 14.984, "b": 3.969, "c": 4.316, "beta": 98.02}, "sites": [["Sb", "4c", 0.1641, 0, 0.3285], ["O", "4c", 0.2494, 0.8895, 0.7155], ["Se", "4c", 0.07, 0.417, 0.6622]], "relaxed_in": "r²SCAN+rVV10", "starting_structure": "a calculated one from the Alexandria database"}, "ground_state": {"method": "r²SCAN+rVV10", "program": "dft", "energy_above_hull_meV_per_atom": 116, "magnetic_order": "none"}, "notes_on_the_results": {"notes": ["The direction of the lowest principal value lies 11° from the normal to a and b.", "The conductivity would be 14% higher without four-phonon scattering, and 7% lower in the relaxation-time approximation.", "Our own correction for the longest sound waves, which phono3py's mesh samples poorly, gives 8% of the conductivity.", "The grains' walls are taken to scatter every phonon. The conductivity in grains includes 0.08 W/(m K) of tunnelling, which was calculated again with the walls' scattering added to the modes' widths. The values by axis within one grain include tunnelling.", "Tunnelling isn't calculated again for the mean values without four-phonon scattering and with one isotope of each element, but is held at 0.08 W/(m K).", "By the fitted force constants, the lowest optical mode at Γ is 63 cm⁻¹, moving the atoms mostly along c, with 60% of its kinetic energy on Sb and 38% on Se; and the lowest mode of the waves that double the cell, at the zone-boundary point q = (1, 0, 0), is 9 cm⁻¹, moving the atoms mostly along b, with 59% of its kinetic energy on Sb and 36% on Se. Under 40 cm⁻¹ the fit can be off by tens of cm⁻¹, and can hide a weak instability. A mode can be low because its atoms are heavy, so these shares needn't show which atom is held most loosely.", "The fitted force constants give no imaginary phonon.", "Its harmonic spectrum, by frozen waves, leaves it unsettled whether any mode is imaginary.", "The remaining notes are on the crystal's structure and ground state.", "At its size, the gap in r²SCAN+rVV10 is typically 20 to 40% too narrow, by our tests, and can be under half the real one."]}, "run_times": {"this_property": ["Drawing of randomly displaced supercells: 1 s on 4 vCPUs (AMD EPYC).", "r²SCAN+rVV10 single point, 158 runs: from 7 s (18 atoms, 12 k-points) to 38 s (30 atoms, 8 k-points) on 4 vCPUs, summing to 42 min.", "r²SCAN+rVV10 single point, 90 runs: from 4 s (24 atoms, 16 k-points) to 41 s (30 atoms, 15 k-points) on 16 vCPUs, summing to 13 min.", "r²SCAN DFPT permittivity and Born charges with their ground state (6 atoms, 196 k-points, further k-points of its own for the field's response): 23 s on 16 vCPUs (AMD EPYC).", "phono3py and FourPhonon, phonon Boltzmann transport with three-phonon scattering and randomly sampled four-phonon processes, after a fit of force constants to given forces (6 atoms, 1,950 three-phonon q-points): 6.1 min on 16 vCPUs (AMD EPYC).", "Together these used 8.0 vCPU-hours."]}}